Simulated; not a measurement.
{"formula": "BaCaZnBi2", "space_group": "Cmc2_1", "property": "electronic permittivity and Born charges", "method": {"name": "HSE06 perturbation theory, with the ions held, on the structure from r²SCAN+rVV10", "program": "dft", "known_error": "In our tests of HSE06 on 19 crystals without moments, the electronic permittivity was typically 2% from the measured one, and at worst 35% too low."}, "notes": ["The structure's stability wasn't tested in HSE06.", "The remaining notes are on the crystal's structure and ground state.", "Without spin–orbit coupling, the gap in r²SCAN+rVV10 of a compound of Pb, Bi or Po can be far wider than the real one, as it is in PbTe and Bi₂Te₃.", "With spin–orbit coupling a gap in r²SCAN+rVV10 is usually too narrow, so it needn't be nearer the real one than the gap without."], "caution": "Some of these results are doubtful; see the notes after them.", "structure": {"cell": {"a": 4.746, "b": 18.498, "c": 7.447}, "sites": [["Ba", "4a", 0, 0.2022, 0], ["Ca", "4a", 0, 0.014, 0.284], ["Zn", "4a", 0, 0.4122, 0.1273], ["Bi", "4a", 0, 0.1582, 0.5231], ["Bi", "4a", 0, 0.4384, 0.5095]], "relaxed_in": "r²SCAN+rVV10", "starting_structure": "a calculated one from the Open Quantum Materials Database"}, "values": {"electronic_permittivity": null, "refractive_index": null, "principal_refractive_indices": null, "birefringence": null, "reflectance_below_the_gap": null, "electronic_polarisability_Å3_per_formula_unit": null, "electronic_permittivity_tensor": null, "born_charges_e": null}, "ground_state": {"method": "r²SCAN+rVV10", "program": "dft", "energy_above_hull_meV_per_atom": 0, "magnetic_order": "none"}, "notes_on_the_results": {"notes": ["The numbers that follow are only as calculated, and are too unsure to count as results. The response to a field didn't converge with the k-points of our usual mesh, and no finer one was run.", "Electronic permittivity ε∞, with the ions held: 12.44 along a, 11.90 along b and 12.41 along c, with a mean of 12.25. Well below the gap and above the vibrations, the mean gives a refractive index of 3.500, and the birefringence is 0.077.", "Born charges in e, as means over directions: Ba +2.77 (principal values +2.06, +2.25 and +4.01), Ca +1.94 (principal values +1.35, +2.09 and +2.38), Zn +1.77 (principal values +1.42, +1.60 and +2.30), Bi1 −3.26 (principal values −3.61, −3.43 and −2.75), Bi2 −3.22 (principal values −3.45, −3.32 and −2.91).", "Where the gap without exact exchange is narrow or closed, as it is here, HSE06's electronic permittivity can be far off.", "Spin–orbit coupling closes the gap in r²SCAN+rVV10, so these values, which leave it out, may be far off.", "The remaining notes are on the crystal's structure and ground state.", "Spin–orbit coupling takes the ground state's density of states at the Fermi level from 0.00 to 0.03 per eV per atom."]}, "run_times": {"this_property": ["HSE06 single point (10 atoms, 36 k-points): 22 s on 16 vCPUs (AMD EPYC).", "HSE06 DFPT permittivity and Born charges with their ground state (10 atoms, 36 k-points): 11 min on 32 vCPUs (AMD EPYC).", "Together these used 5.9 vCPU-hours."]}}